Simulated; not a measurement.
{"formula": "MgIn2Ga2", "space_group": "P4/mbm", "property": "plasma frequency and Fermi velocity", "method": {"name": "r²SCAN", "program": "The DFT code and BoltzTraP2 26.3.1", "known_error": "In our tests on 28 metals, its plasma frequencies missed the measured ones by 13% in the median and were mostly too high, most of all in the magnets Fe and FeSn, at 1.7 and 2.6 times the measured."}, "notes": ["BoltzTraP2 interpolated the bands from 616 irreducible k-points. The sums over the Fermi surface are at 300 K, without spin–orbit coupling. The plasma frequency is Drude's, unscreened. All electrons are taken to have one mean free path λ, which isn't calculated. Correlations that make electrons heavier are left out."], "values": {"plasma_frequency_eV": 7.73, "rms_fermi_velocity_1e5_m_per_s": 11.1, "resistivity_times_mean_free_path_1e-16_ohm_m2": 9.78, "lowest_plasma_frequency_eV": 7.28, "highest_plasma_frequency_eV": 8.57, "resistivity_times_mean_free_path_along_best_axis_1e-16_ohm_m2": 8.32, "resistivity_times_mean_free_path_along_worst_axis_1e-16_ohm_m2": 10.7}, "structure": {"cell": {"a": 7.305, "c": 4.121}, "sites": [["Mg", "2a", 0, 0, 0], ["In", "4h", 0.1802, 0.6802, 0.5], ["Ga", "4g", 0.3756, 0.8756, 0]], "relaxed_in": "r²SCAN", "starting_structure": "a calculated one from the Alexandria database"}, "ground_state": {"method": "r²SCAN", "program": "dft", "energy_above_hull_meV_per_atom": 98, "magnetic_order": "none"}, "notes_on_the_results": {"notes": ["The plasma frequency is 7.28 eV in the ab plane and 8.57 along c, with a root mean square of 7.73. On their own k-mesh, these sums have 0.41 states per eV and atom at the Fermi level.", "The resistivity times λ is 10.7 × 10⁻¹⁶ Ω m² in the ab plane and 8.32 along c, with a harmonic mean of 9.78."]}, "run_times": {"this_property": ["r²SCAN single point with band energies (10 atoms, 192 k-points, bands at 48 k-points): 18 s on 4 vCPUs (Intel Xeon).", "r²SCAN single point with band energies, 6 runs (10 atoms, 192 k-points): from 9 s (bands at 110 k-points) to 28 s (bands at 320 k-points) on 16 vCPUs, summing to 94 s.", "BoltzTraP2, band interpolation and Boltzmann transport, 4 runs (10 atoms, 8 bands): from 12 s (110 irreducible k-points) to 16 s (616 irreducible k-points) on 4 vCPUs (AMD EPYC), summing to 54 s.", "Together these used 30 vCPU-minutes."]}}